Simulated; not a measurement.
{"formula": "NaAg3ZrTe4", "space_group": "P-43m", "property": "band gap under pressure", "method": {"name": "r²SCAN+rVV10, from cells of slightly less and more volume with the shape and atoms relaxed, at 0 K", "program": "dft", "known_error": "In our tests of r²SCAN on nine mostly stiff crystals without moments, the gap's dE/d ln V was on average 1.0 eV from the measured one and its dE/dP 7 meV per GPa, though a soft crystal's error per GPa can be many times that."}, "notes": ["The slopes leave out spin–orbit coupling, which can change them.", "The remaining notes are on the crystal's structure and ground state.", "r²SCAN+rVV10 puts Cu's and Ag's filled d levels too high, so such a compound's gap is typically 0.6 to 1.1 eV too narrow, and can close."], "caution": "Some of these results are doubtful; see the notes after them.", "values": {"gap_slope_with_pressure_meV_per_GPa": -13.1, "gap_slope_with_log_volume_eV": 0.42, "least_direct_gap_slope_with_log_volume_eV": 0.18, "hydrostatic_bulk_modulus_GPa": 32.1}, "structure": {"cell": {"a": 6.6}, "sites": [["Na", "1a", 0, 0, 0], ["Ag", "3c", 0, 0.5, 0.5], ["Zr", "1b", 0.5, 0.5, 0.5], ["Te", "4e", 0.2597, 0.2597, 0.2597]], "relaxed_in": "r²SCAN+rVV10", "starting_structure": "a calculated one from the Open Quantum Materials Database"}, "ground_state": {"method": "r²SCAN+rVV10", "program": "dft", "energy_above_hull_meV_per_atom": 45, "band_gap_eV": 1.85, "band_gap_with_spin_orbit_eV": 1.75, "magnetic_order": "none"}, "notes_on_the_results": {"notes": ["With 2% less and more volume (steps of 0.02 in ln V), and the shape and atoms relaxed, the pressure changes by +0.67 and −0.61 GPa, which is a bulk modulus of 32.1 GPa.", "The r²SCAN+rVV10 gap changes by −9 meV when squeezed and by +8 meV when stretched, so dE/d ln V is 0.42 eV and dE/dP is −13.1 meV per GPa.", "The least direct gap changes by −4 meV when squeezed and by +3 meV when stretched, so its dE/d ln V is 0.18 eV and its dE/dP is −5.7 meV per GPa.", "A slope of under 1 eV in the volume is within the method's error, so even its sign is unsure."]}, "run_times": {"this_property": ["r²SCAN+rVV10 relaxation in a fixed cell, 3 runs (9 atoms, 128 k-points): from 23 s (1 step) to 43 s (3 steps) on 4 vCPUs (Intel Xeon), summing to 1.8 min.", "r²SCAN+rVV10 single point with band energies, 3 runs (9 atoms, 32 k-points): from 20 s (bands at 17 k-points) to 26 s (bands at 27 k-points) on 4 vCPUs (Intel Xeon), summing to 71 s.", "Together these used 12 vCPU-minutes."]}}